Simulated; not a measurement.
{"formula": "Ni2ZrSb", "space_group": "P6_3/mmc", "property": "pair of antisites", "of": {"defect": "Ni and Sb on each other's sites", "charge": 0}, "method": {"name": "r²SCAN supercell, relaxed in a fixed cell", "program": "dft", "known_error": "It wasn't checked against measurement; in our tests larger cells changed it by up to 0.52 eV, and may change it by more where the two atoms aren't neighbours or leave their sites."}, "notes": ["Two nearby atoms of unlike elements, from among Ni, Sb and Zr, were exchanged in a supercell of 56 atoms that repeats every 9.3 Å, and all atoms were relaxed in the fixed cell.", "The values leave out spin–orbit coupling."], "structure": {"cell": {"a": 4.195, "c": 8.294}, "sites": [["Ni", "4f", "1/3", "2/3", 0.596], ["Zr", "2c", "1/3", "2/3", 0.25], ["Sb", "2a", 0, 0, 0]], "relaxed_in": "r²SCAN", "starting_structure": "a calculated one from the Open Quantum Materials Database"}, "values": {"energy_to_exchange_two_nearby_atoms_eV": 3.02}, "ground_state": {"method": "r²SCAN", "program": "dft", "energy_above_hull_meV_per_atom": 30, "magnetic_order": "none"}, "notes_on_the_results": {"notes": ["The cheapest pair that stays exchanged is Ni–Sb (2.55 Å), whose exchange takes 3.02 eV.", "The mean distance to the atoms that were nearest to each site goes from 2.63 to 2.85 Å with Sb on Ni's site (2 Ni, 3 Zr and 2 Sb, which end at 2.37 to 3.25 Å) and from 2.55 to 2.46 Å with Ni on Sb's site (1 Sb and 5 Ni, which end at 2.32 to 2.54 Å). Those atoms are each site's nearest before the swap, and needn't be so afterwards. The distances that shorten by 0.4 Å or more, to under 3.6 Å, are 2 Ni–Zr from 3.19 to 2.77 Å. One Sb atom moves by 0.6 Å.", "A learned potential (PET-OMat) finds that Ni–Sb (2.55 Å) goes back, so DFT started that pair from the undistorted crystal. Also relaxed: Sb–Zr (3.19 Å), 0.72 eV higher; Ni–Sb (4.13 Å), 1.46 eV higher. Part of that comparison is only on the relaxation's coarser k-points. Ni–Zr (2.74 Å) doesn't count, since on relaxing one of the two atoms goes back to its own site. But the exchange of Ni–Zr (2.74 Å) then leaves another defect, with an atom of Ni 2.6 Å from the nearest Ni site. That takes only about 1.1 eV, on the relaxation's k-points and with no further check, so the crystal may disorder more easily than its swap suggests. A further pair was relaxed only with that potential, which puts Ni–Zr (2.87 Å) higher, though it can misrank them."]}, "run_times": {"this_property": ["The learned potential PET-OMat, relaxations of a supercell with an antisite pair, 2 runs (56 atoms): 26 s (1 defect position) and 59 s (4 defect positions) on 16 vCPUs.", "r²SCAN relaxation in a fixed cell, 7 runs (56 atoms, 3×3×3 k-mesh): from 52 s to 2.7 min (both of those: 4 steps) on 16 vCPUs, summing to 14 min.", "r²SCAN single point, 10 runs: from 62 s (8 atoms, 1,470 k-points) to 8.6 min (56 atoms, 210 k-points, spin-polarised) on 16 vCPUs, summing to 32 min.", "r²SCAN single point (8 atoms, 189 k-points): 30 s on 4 vCPUs (AMD EPYC).", "Together these used 13 vCPU-hours.", "Its runs, timed or not, include those on the perfect crystal."]}}